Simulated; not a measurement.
{"property": "migration barrier of a dopant or an impurity", "host": "HfSiO4", "host_structure": "zircon-type", "guest": "Ti", "defect": "interstitial Ti", "charge": 4, "unpaired_electrons": 0, "choice_of_charge": "A rough first look in r²SCAN tried the charges +4, +3 and +2. This one was taken as the lowest of those over part of the gap. It needn't be the stable one at a given Fermi level.", "definition": "The highest point of the lowest path that was found on which the guest can travel without end in at least one direction, counted from the defect's lowest form (a form is a relaxed local minimum), at a fixed charge and spin. As for diffusion in equilibrium, the path needn't pass through that form, though a guest that starts there has to get out of it first. The guest may take a host atom's site while that atom stays beside it (within 3.3 Å for the lowest form, unless the path has a lower one, and about 4.7 Å on the way, or 0.3 Å more in the larger cell). It leaves out the energy to form the defect, and any trapping at others.", "method": "Plane-wave PAW DFT in our DFT code, on the host's r²SCAN lattice, with the supercell fixed and all atoms free. Forms were relaxed from many starts and joined by climbing-image elastic bands, in r²SCAN at 420 eV, in 96 sites with one mean-value k-point. The search then went on from its low forms and hops in 324 sites with the Γ point. In all it took 128 relaxations and 89 bands in r²SCAN. r²SCAN's barrier is from single points on the deciding structures, at 520 eV with one mean-value k-point. HSE06's adds to each of those the change from r²SCAN to HSE06 in the 96-site cell, where both relaxed the forms and the bands. HSE06 had no search of its own. The barrier has no spin polarisation. Single points at 420 eV, with the searches' k-points, then tested the lowest form and the highest saddle against r²SCAN's triplet and, if that lay under 2.5 eV above, against a start with opposite spins. Warnings about magnetism can come from those. A charged cell has a uniform background, and no correction, which would nearly cancel in a barrier. There is no zero-point, thermal, spin–orbit or added dispersion term.", "known_errors": "Against measured barriers of interstitials, r²SCAN missed 13 in covalent semiconductors, mostly silicon, by 0.11 eV on average (at worst 0.75 too low); 5 of H, Li and He in TiO₂, SnO₂ and In₂O₃ by 0.42 eV on average (at worst 1.15 too low); and 10 loosely measured ones, most in nitrides, by 0.43 eV on average (at worst 1.15 too low). HSE06 did about as well. None was of a halogen or in HfO₂, ZrO₂ or Al₂O₃, and a measured barrier can include trapping or be along a harder direction. The search can miss a lower form or path. A second one, with other random starts and twice the effort, moved 3 of 97 barriers by over 0.1 eV. VASP, on the same structures, came within 0.02 eV of 18 r²SCAN barriers of closed-shell defects in hosts with a gap, on average, and 0.11 at worst.", "doubts": ["Some of these results are doubtful; see the notes after them."], "migration_barrier_eV": {"r2SCAN": 1.17, "HSE06": 1.2}, "r2SCAN_barrier_is_for_travel": "along [0 0 1]", "directions": {"about": "These are r²SCAN's as relaxed, and those by extent count from form A. Directions and planes are in the conventional cell, and stand for their equivalents, which together may span more dimensions than one path does. All but the lowest had a lighter search, and so are upper bounds.", "r2SCAN_barriers_by_extent_of_travel_eV": {"along [0 0 1]": 1.17, "in all three dimensions": 1.94}}, "path": {"about": "Structures and energies here are r²SCAN's as relaxed, before the final single points, and energies count from form A. A letter stands for all of a form's copies by symmetry, and a hop may be taken either way. Up to five of the lowest forms are listed, with those on the path. Other atoms than those named may lie well off their sites.", "forms": {"A": {"r2SCAN_energy_eV": 0.0, "is": "Ti between the sites, with a displaced Si atom 3.5 Å from it. Nearest to the guest are 2 O at 1.75 to 1.76 Å and 3 O at 2.01 to 2.07 Å."}, "B": {"r2SCAN_energy_eV": 0.58, "is": "Ti between the sites. Nearest to the guest are 6 O at 1.73 to 2.11 Å."}, "C": {"r2SCAN_energy_eV": 0.61, "is": "Ti between the sites. Nearest to the guest are 6 O at 1.88 to 1.99 Å."}, "D": {"r2SCAN_energy_eV": 1.04, "is": "Ti between the sites, with a displaced Si atom 3.0 Å from it. Nearest to the guest are 2 O at 1.73 to 1.75 Å and 2 O at 1.97 to 2.05 Å."}, "E": {"r2SCAN_energy_eV": 1.1, "is": "Ti between the sites. Nearest to the guest are 5 O at 1.72 to 2.06 Å."}, "F": {"r2SCAN_energy_eV": 1.18, "is": "Ti between the sites. Nearest to the guest are 4 O at 1.72 to 1.93 Å."}}, "hops": [{"hop": 1, "between": ["B", "C"], "largest_moves": "Si by 0.8 Å and O by 0.7 Å", "r2SCAN_energies_along_it_eV": [0.58, 0.73, 1.17, 0.83, 0.61], "is_the_highest": true}, {"hop": 2, "between": ["B", "A"], "largest_moves": "Si by 1.4 Å and Ti by 0.5 Å", "r2SCAN_energies_along_it_eV": [0.58, 0.89, 1.17, 1.13, 0.89, 0.35, 0.0]}, {"hop": 3, "between": ["A", "A"], "largest_moves": "Ti by 0.8 Å", "r2SCAN_energies_along_it_eV": [0.0, 0.2, 0.37, 0.21, 0.0]}], "a_sequence_of_hops_that_repeats": [1, 1, 2, 3, 2], "at_the_highest_saddle": "Nearest to the guest are 6 O at 1.80 to 1.99 Å."}, "r2SCAN_as_relaxed_by_sites_in_the_supercell_eV": {"96": 0.62, "324": 1.17, "96, for the larger cell's form and saddle": 1.09}, "structures": {"about": "The cells are the host's r²SCAN ones. The atoms are those within 4.5 Å of the guest, in Å from it, as r²SCAN relaxed them. The saddle needn't lie beside the lowest form.", "space_group": "I4_1/amd (141)", "conventional_cell_ang": [[6.582, 0.0, 0.0], [0.0, 6.582, 0.0], [0.0, 0.0, 5.971]], "supercell_ang": [[-9.872, 9.872, 8.957], [9.872, -9.872, 8.957], [9.872, 9.872, -8.957]], "lowest_form": ["Ti 0.00 0.00 0.00", "O -1.54 0.25 0.81", "O 0.02 -1.00 -1.45", "O -0.07 1.85 -0.77", "O 2.03 0.12 0.03", "O 0.60 -0.98 1.73", "Si 2.11 -1.16 1.10", "O 0.75 2.09 1.51", "O -1.49 -2.35 0.78", "Hf -1.42 2.34 1.27", "Hf 2.13 -1.13 -1.97", "Si -1.34 2.17 -1.84", "Hf 2.13 2.30 -0.39", "O 2.15 -2.32 0.01", "Hf -1.36 -1.05 2.67", "O 2.07 0.99 -2.27", "O -2.58 -1.27 -1.52", "O -1.39 0.96 -2.91", "O -2.50 2.29 -0.73", "Si -2.58 -2.36 -0.37", "O -1.30 1.02 3.10", "Hf -1.27 -1.08 -3.38", "Si 1.97 2.17 2.61", "O 0.82 -1.07 -3.78", "O 3.17 -1.09 2.28", "O 3.20 2.20 1.54", "O -3.38 -0.97 2.28", "O 1.97 0.95 3.69", "O -3.42 2.24 1.59", "O 1.99 -3.18 -2.29", "O -0.08 -4.38 -0.71", "O -1.13 -3.13 -2.94", "Si 2.02 2.20 -3.35", "O 4.12 -1.06 -1.45"], "highest_saddle": ["Ti 0.00 0.00 0.00", "O 1.74 -0.36 0.30", "O -1.89 -0.29 -0.30", "O 0.24 -1.26 -1.47", "O 0.36 1.58 -1.12", "O -0.47 1.57 1.12", "O -0.41 -1.32 1.44", "Si -1.89 -1.61 0.74", "Si 1.71 -1.83 -0.95", "Hf 1.85 1.99 0.85", "Hf -1.95 1.98 -0.84", "O 1.63 0.60 2.61", "O -1.75 0.60 -2.62", "Hf 1.69 -1.55 2.28", "Si 1.62 1.78 -2.23", "O 1.69 -2.80 0.30", "Si -1.72 1.75 2.24", "O -1.84 -2.74 -0.37", "Hf -1.83 -1.55 -2.31", "O 2.80 1.84 -1.12", "O -2.91 1.84 1.13", "O 2.86 -1.28 -1.88", "O 1.59 0.59 -3.32", "O -1.73 0.53 3.29", "O -2.93 -1.56 1.92", "O 1.55 3.90 0.32", "O -1.67 3.89 -0.32", "O 0.35 -1.48 4.07", "O 1.62 3.02 2.67", "O 3.77 1.82 1.19", "O -0.47 -1.47 -4.08", "O 3.68 -1.48 1.83", "O -1.73 3.03 -2.66", "O 1.49 -3.17 -2.67", "Hf 1.67 -1.41 -3.83", "Si 1.60 1.78 3.75", "O -3.88 1.83 -1.18", "O -3.82 -1.48 -1.84", "Si -1.72 1.79 -3.74"]}, "notes_on_the_results": {"doubts": ["r²SCAN's barrier changed by +0.55 eV from the smaller supercell to the larger, so it may not be converged in the cell's size."]}, "warnings_in_any_run_including_those_set_aside": {"cutoff_below_recommended": "The cutoff of 420 eV is below the recommended 500 eV.", "changed_orbitals": "An atom's p, d or f electrons moved to other orbitals or atoms between two SCF runs.", "neb_end_point": "The first end point is at least 0.053 eV higher than another geometry on the same side of the energy maximum, so the barrier from this end point is underestimated."}, "run_times": ["a first look at one charge, with several r²SCAN relaxations side by side, in our DFT code (97 atoms): 519 s on 16 vCPUs (AMD EPYC).", "a stretch of the search, which is many r²SCAN relaxations and elastic bands, in our DFT code, 4 runs (97 to 325 atoms): 1,934 to 6,940 s each on 16 vCPUs (AMD EPYC).", "r²SCAN single point, in our DFT code, 2 runs (97 atoms): 16 to 24 s each on 16 vCPUs (AMD EPYC).", "r²SCAN single point, at the higher cutoff and on the finer mesh, in our DFT code, 4 runs (325 atoms): 162 to 173 s each on 16 vCPUs (AMD EPYC).", "relaxations in r²SCAN and then in HSE06, in our DFT code (97 atoms): 96 s on 16 vCPUs (AMD EPYC).", "elastic bands in r²SCAN and then in HSE06, with their ends' relaxations, in our DFT code, 3 runs (97 atoms): 394 to 542 s each on 16 vCPUs (AMD EPYC).", "HSE06 single point, in our DFT code (97 atoms): 67 s on 16 vCPUs (AMD EPYC).", "r²SCAN single points that test a closed shell against spin-polarised states, in our DFT code, 3 runs (97 to 325 atoms): 57 to 402 s each on 16 vCPUs (AMD EPYC)."]}